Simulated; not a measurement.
{"subject": "A step of wet etching: the Si–O bond of Si(NH₂)₃–OSiH₃, attacked in water by H₂F₃⁻, with 3 further water molecules", "context": "The cluster is a free molecule that stands for one site of silicon oxynitride, with no lattice to hold it. The etchant is met in concentrated HF. Clusters and etchants are crossed systematically, so this needn't be a workable etch, and one step's rate isn't a film's etch rate.", "cluster_smiles": "N[Si:1](N)(N)[O:2][SiH3]", "etchant_smiles": "[F-:3].F.F", "numbered_atoms": "1 is the centre, 2 leaves it, and 3 or an atom like it attacks. Protons on N, O, S and halogens are free to move, so the names are of the starting forms.", "total_charge": -1, "method": {"search": "A learned potential (OrbMol-v2), with a correction for the solvent that we fitted to DFT, searched at random for the complexes, intermediates and saddles, with protons passing directly or by way of the other molecules. It kept only paths on which the named etchant breaks the named bond, though a water may bind the centre too, and which leave the cluster's other bonds whole. So an attack by another of the molecules, on another bond or on a capping group may be faster. Most of that search ran on a quicker network that we taught to copy the potential, which then refined the lowest. All structures are closed shells, so no path by way of radicals, or of the solid's own electrons and holes, was searched.", "structures_and_vibrations": "B3LYP-D4 in PySCF, in a C-PCM continuum of water with SMD's radii (but at least 2 Å for metals), then converged the lowest candidates, followed each saddle downhill to both its ends by relaxations in short steps, and gave the vibrations, by differences of its forces. Its basis is def2-SVP on H to F, and def2-TZVP on heavier atoms without the main groups' f functions, with diffuse functions on N, chalcogens and halogens. Every structure, vibration and energy here is from DFT or beyond. ", "energies": "Final energies are single points by PySCF, in the def2-TZVPD basis with density fitting, in SMD's continuum of water at 25 °C, with SMD18's radii for Br and I and at least 2 Å for each metal. Elements past Kr have def2's scalar-relativistic core potentials, and there is no other relativity, no spin–orbit coupling and no counterpoise correction. The second continuum is C-PCM, with 1.2 times the van der Waals radii (1.32 Å for H, and at least 2.4 Å for metals) and no surface tensions. The values in a vacuum are on the same structures. There most ions with two or more negative charges don't bind their last electrons, which only the basis holds in. CCSD(T) is a composite estimate of its basis limit in a vacuum, with ωB97M-V's solvation energy added: Hartree–Fock in quadruple zeta, MP2's correlation extrapolated from triple and quadruple zeta (both by PySCF), and Psi4's DLPNO-CCSD(T) less its local MP2 in triple zeta, with its normal cut-offs, but for a tight one on pairs and looser ones on triples. The bases are jun-cc-pV(n+d)Z for H, B to F and Al to Cl, cc-pwCVnZ for the d block, and aug-cc-pwCVnZ less its highest diffuse shell for the heavier p block, with core potentials from Cu on. The d block's outer cores and the heavier p block's d shells are correlated, and other cores are frozen. On 14 small reactions of ours, the local approximation was 0.014 eV (0.6% of their mean size) from canonical CCSD(T) on average, and at most 0.04 eV (3%), and bound every complex a little too weakly.", "charges_and_bond_orders": "Charges, Wiberg's bond orders (both in intrinsic atomic orbitals) and frontier levels are ωB97M-V's in SMD. Atoms are numbered by their lines in that point's own structure, and angles are in degrees.", "free_energies": "A free energy adds to each method's energy the zero-point and thermal terms of a rigid rotor and harmonic oscillator, with Grimme's free-rotor entropy for soft modes, at 1 mol/L. Each state is the lowest arrangement that was found for it, with no symmetry number or entropy of conformers, so values are for one bond. Changes of conformer and of hydrogen bonds, the moves of protons away from an intermediate's centre or within the reactants' and products' complexes, and a metal's uptake of water are all taken to be fast.", "barriers_and_rates": "The barrier is the largest rise in free energy along the path, from the separate reactants, their complex, or any intermediate that is reached before that rise's top. B3LYP-D4, with estimated thermal terms, judges which minima off the path are so reached. But where such a minimum seemed deep enough to raise the barrier, and its way in lay within about 30 kJ/mol of that top, ωB97M-V at 25 °C settles it for all methods. Every method's barrier is along the path that is lowest by ωB97M-V, which needn't be its own lowest. Rates are Eyring's, with no tunnelling or recrossing. The continuum is that of pure water at 25 °C at every temperature, which is a rough stand-in for a hot or concentrated bath, and its own entropy is counted in the energy. Bringing molecules together costs a gas's entropy here, so a barrier from the separate reactants probably grows too fast with temperature, by roughly 15 kJ/mol in 100 K, and these rates give no reliable activation energy."}, "known_errors": "These calculations missed their check against measurements, in every method. On 31 measured rates of molecules in water, ωB97M-V's barriers are 13 kJ/mol (17%) off on average, which is over a hundredfold in rate. It orders 49 of 53 clearly different pairs of molecules' rates rightly, but its differences are about as far off as the measured ones are large. Against 19 etch rates of Si, Ge and their compounds, each taken as one site's barrier, it's 27 kJ/mol (30%) off, and orders only 16 of 21 clear pairs rightly, so it doesn't predict selectivities. Its 22 activation energies are 30 kJ/mol (51%) too low on average. No molecule tested an oxidation, fluoride's attack on Si, or any bond of Si or Ge but Si–O, and nothing tested HfO₂, ZrO₂, a low-k film or any III–V compound but AlN. For Si–O bonds, ωB97M-V's barriers are 13 kJ/mol (19%) too high on average for four methylsiloxanes with H₃O⁺ and OH⁻, but 30 (30%) too low against six etch rates of silica. In our own tests, three new searches in place of the one, with an earlier and less thorough way of following them up, moved 102 barriers by 4 kJ/mol (6%) on average, 13 of them by over 10, and by at most 26. Converging and vibrating the structures again in a triple-zeta basis on every atom moved 21 smaller cases' barriers by 1.2 kJ/mol (1.4%) on average, and by at most 4. The forces leave out the grid's response. Adding it, on a finer grid, moved 34 structures' free energies by 0.3 kJ/mol on average (0.4% of a typical barrier), and by at most 3.", "separate_reactants": {"about": "The zero of every level is the cluster alone at 1 mol/L, and the etchant together with its waters at 1 mol/L, each in the continuum.", "cluster": {"centre": "Si2", "centre's_charge": 1.79, "centre's_neighbours": [{"atoms": "Si2–O5", "group": "O(Si), which leaves", "length_ang": 1.659, "bond_order": 0.67, "charge": -1.03, "hydrogen_bonds_accepted": 0}, {"atoms": "Si2–N1", "group": "NH₂", "length_ang": 1.719, "bond_order": 0.79, "charge": -1.06, "hydrogen_bonds_accepted": 0, "angle_from_the_leaving_atom": 104}, {"atoms": "Si2–N3", "group": "NH₂", "length_ang": 1.704, "bond_order": 0.83, "charge": -1.06, "hydrogen_bonds_accepted": 0, "angle_from_the_leaving_atom": 118}, {"atoms": "Si2–N4", "group": "NH₂", "length_ang": 1.715, "bond_order": 0.81, "charge": -1.06, "hydrogen_bonds_accepted": 0, "angle_from_the_leaving_atom": 103}], "highest_filled_eV": -9.337, "lowest_empty_eV": 0.83}, "etchant_with_its_waters": {"molecules": "HF₂⁻ + HF + 3 H₂O", "highest_filled_eV": -11.493}}, "mechanism": "associative: the centre takes a new group, and the bond breaks afterwards", "lowest_path_found": [{"point": "the reactants' complex", "molecules": "Si₂H₁₀N₃O⁺ + HF₂⁻ + F⁻ + 3 H₂O", "free_energy_at_25_C_kJ_per_mol": {"ωB97M-V": -0.3, "PBE0-D3(BJ)": -0.3, "r²SCAN-D4": -7.5, "LC-ωPBE-D3(BJ)": -0.6, "ωB97M-V in C-PCM": 17.8}, "energy_without_thermal_terms_by_ωB97M-V_kJ_per_mol": -66.5, "centre": "Si2", "centre's_charge": 1.83, "centre's_neighbours": [{"atoms": "Si2–O5", "group": "O(Si), which leaves", "length_ang": 1.625, "bond_order": 0.73, "charge": -1.01, "hydrogen_bonds_accepted": 0}, {"atoms": "Si2–N1", "group": "NH₂", "length_ang": 1.678, "bond_order": 0.9, "charge": -1.05, "hydrogen_bonds_accepted": 0, "angle_from_the_leaving_atom": 118}, {"atoms": "Si2–N3", "group": "NH₃", "length_ang": 1.826, "bond_order": 0.55, "charge": -0.82, "hydrogen_bonds_accepted": 0, "angle_from_the_leaving_atom": 102}, {"atoms": "Si2–N4", "group": "NH₂", "length_ang": 1.685, "bond_order": 0.88, "charge": -1.05, "hydrogen_bonds_accepted": 0, "angle_from_the_leaving_atom": 108}]}, {"point": "saddle 1", "what": "Between the two ends of its descents, Si2–F7 forms and H22 moves from F9 to F8.", "unstable_mode_per_cm": "42i", "that_mode_mostly_changes": ["Si2–F7"], "free_energy_at_25_C_kJ_per_mol": {"ωB97M-V": 21.0, "PBE0-D3(BJ)": 24.2, "r²SCAN-D4": 15.7, "LC-ωPBE-D3(BJ)": 21.7, "ωB97M-V in C-PCM": 41.4}, "energy_without_thermal_terms_by_ωB97M-V_kJ_per_mol": -48.1, "centre": "Si2", "centre's_charge": 1.83, "centre's_neighbours": [{"atoms": "Si2–O5", "group": "O(Si), which leaves", "length_ang": 1.631, "bond_order": 0.74, "charge": -1.01, "hydrogen_bonds_accepted": 0}, {"atoms": "Si2–N1", "group": "NH₂", "length_ang": 1.71, "bond_order": 0.81, "charge": -1.02, "hydrogen_bonds_accepted": 1, "angle_from_the_leaving_atom": 108}, {"atoms": "Si2–N3", "group": "NH₃", "length_ang": 1.835, "bond_order": 0.54, "charge": -0.8, "hydrogen_bonds_accepted": 0, "angle_from_the_leaving_atom": 101}, {"atoms": "Si2–N4", "group": "NH₂", "length_ang": 1.688, "bond_order": 0.87, "charge": -1.04, "hydrogen_bonds_accepted": 0, "angle_from_the_leaving_atom": 106}, {"atoms": "Si2–F7", "group": "F", "length_ang": 2.684, "bond_order": 0.08, "charge": -0.73, "hydrogen_bonds_accepted": 2, "angle_from_the_leaving_atom": 173}], "other_changing_bonds": [{"atoms": "F8–H22", "length_ang": 1.173, "bond_order": 0.38}, {"atoms": "F9–H22", "length_ang": 1.111, "bond_order": 0.44}]}, {"point": "intermediate 1", "what": "an adduct", "molecules": "Si₂H₁₀N₃OF + HF₂⁻ + 3 H₂O", "free_energy_at_25_C_kJ_per_mol": {"ωB97M-V": -45.0, "PBE0-D3(BJ)": -38.8, "r²SCAN-D4": -48.7, "LC-ωPBE-D3(BJ)": -40.8, "ωB97M-V in C-PCM": -27.9}, "energy_without_thermal_terms_by_ωB97M-V_kJ_per_mol": -124.3, "centre": "Si2", "centre's_charge": 1.8, "centre's_neighbours": [{"atoms": "Si2–O5", "group": "O(Si), which leaves", "length_ang": 1.678, "bond_order": 0.66, "charge": -1.02, "hydrogen_bonds_accepted": 0}, {"atoms": "Si2–N1", "group": "NH₂", "length_ang": 1.742, "bond_order": 0.76, "charge": -1.01, "hydrogen_bonds_accepted": 1, "angle_from_the_leaving_atom": 120}, {"atoms": "Si2–N3", "group": "NH₃", "length_ang": 1.978, "bond_order": 0.43, "charge": -0.77, "hydrogen_bonds_accepted": 0, "angle_from_the_leaving_atom": 87}, {"atoms": "Si2–N4", "group": "NH₂", "length_ang": 1.741, "bond_order": 0.76, "charge": -1.01, "hydrogen_bonds_accepted": 1, "angle_from_the_leaving_atom": 116}, {"atoms": "Si2–F7", "group": "F", "length_ang": 1.724, "bond_order": 0.48, "charge": -0.65, "hydrogen_bonds_accepted": 0, "angle_from_the_leaving_atom": 93}]}, {"point": "saddle 2", "what": "Between the two ends of its descents, H23 moves from O12 to N1 and H28 moves from F9 to O12.", "unstable_mode_per_cm": "1014i", "that_mode_mostly_changes": ["N1–H23", "O12–H23"], "free_energy_at_25_C_kJ_per_mol": {"ωB97M-V": -18.1, "PBE0-D3(BJ)": -19.2, "r²SCAN-D4": -34.7, "LC-ωPBE-D3(BJ)": -19.1, "ωB97M-V in C-PCM": -0.9}, "energy_without_thermal_terms_by_ωB97M-V_kJ_per_mol": -92.3, "centre": "Si2", "centre's_charge": 1.81, "centre's_neighbours": [{"atoms": "Si2–O5", "group": "O(Si), which leaves", "length_ang": 1.684, "bond_order": 0.65, "charge": -1.01, "hydrogen_bonds_accepted": 1}, {"atoms": "Si2–N1", "group": "NH₂", "length_ang": 1.789, "bond_order": 0.65, "charge": -0.93, "hydrogen_bonds_accepted": 1, "angle_from_the_leaving_atom": 115}, {"atoms": "Si2–N3", "group": "NH₃", "length_ang": 1.968, "bond_order": 0.44, "charge": -0.78, "hydrogen_bonds_accepted": 0, "angle_from_the_leaving_atom": 89}, {"atoms": "Si2–N4", "group": "NH₂", "length_ang": 1.708, "bond_order": 0.85, "charge": -1.04, "hydrogen_bonds_accepted": 0, "angle_from_the_leaving_atom": 122}, {"atoms": "Si2–F7", "group": "F", "length_ang": 1.721, "bond_order": 0.48, "charge": -0.64, "hydrogen_bonds_accepted": 0, "angle_from_the_leaving_atom": 92}], "other_changing_bonds": [{"atoms": "N1–H23", "length_ang": 1.348, "bond_order": 0.38}, {"atoms": "F9–H28", "length_ang": 1.114, "bond_order": 0.43}, {"atoms": "O12–H23", "length_ang": 1.175, "bond_order": 0.47}, {"atoms": "O12–H28", "length_ang": 1.242, "bond_order": 0.4}]}, {"point": "intermediate 2", "what": "an adduct", "molecules": "Si₂H₁₁N₃OF⁺ + 2 F⁻ + 3 H₂O", "free_energy_at_25_C_kJ_per_mol": {"ωB97M-V": -49.9, "PBE0-D3(BJ)": -45.9, "r²SCAN-D4": -58.3, "LC-ωPBE-D3(BJ)": -48.8, "ωB97M-V in C-PCM": -27.8}, "energy_without_thermal_terms_by_ωB97M-V_kJ_per_mol": -145.0, "centre": "Si2", "centre's_charge": 1.84, "centre's_neighbours": [{"atoms": "Si2–O5", "group": "O(Si), which leaves", "length_ang": 1.656, "bond_order": 0.7, "charge": -1.02, "hydrogen_bonds_accepted": 0}, {"atoms": "Si2–N1", "group": "NH₃", "length_ang": 1.843, "bond_order": 0.56, "charge": -0.82, "hydrogen_bonds_accepted": 0, "angle_from_the_leaving_atom": 114}, {"atoms": "Si2–N3", "group": "NH₃", "length_ang": 1.952, "bond_order": 0.46, "charge": -0.79, "hydrogen_bonds_accepted": 0, "angle_from_the_leaving_atom": 88}, {"atoms": "Si2–N4", "group": "NH₂", "length_ang": 1.715, "bond_order": 0.83, "charge": -1.01, "hydrogen_bonds_accepted": 1, "angle_from_the_leaving_atom": 127}, {"atoms": "Si2–F7", "group": "F", "length_ang": 1.708, "bond_order": 0.5, "charge": -0.64, "hydrogen_bonds_accepted": 0, "angle_from_the_leaving_atom": 93}]}, {"point": "saddle 3", "what": "Between the two ends of its descents, Si2–O12 forms and H29 moves from O12 to F9.", "unstable_mode_per_cm": "74i", "that_mode_mostly_changes": ["Si2–O12"], "free_energy_at_25_C_kJ_per_mol": {"ωB97M-V": -8.3, "PBE0-D3(BJ)": 1.2, "r²SCAN-D4": -14.4, "LC-ωPBE-D3(BJ)": -4.4, "ωB97M-V in C-PCM": 13.6}, "energy_without_thermal_terms_by_ωB97M-V_kJ_per_mol": -109.1, "centre": "Si2", "centre's_charge": 1.81, "centre's_neighbours": [{"atoms": "Si2–O5", "group": "O(Si), which leaves", "length_ang": 1.685, "bond_order": 0.63, "charge": -1.02, "hydrogen_bonds_accepted": 1}, {"atoms": "Si2–N1", "group": "NH₃", "length_ang": 1.94, "bond_order": 0.47, "charge": -0.78, "hydrogen_bonds_accepted": 0, "angle_from_the_leaving_atom": 95}, {"atoms": "Si2–N3", "group": "NH₃", "length_ang": 1.897, "bond_order": 0.53, "charge": -0.77, "hydrogen_bonds_accepted": 0, "angle_from_the_leaving_atom": 95}, {"atoms": "Si2–N4", "group": "NH₂", "length_ang": 1.734, "bond_order": 0.8, "charge": -1.02, "hydrogen_bonds_accepted": 0, "angle_from_the_leaving_atom": 106}, {"atoms": "Si2–F7", "group": "F", "length_ang": 1.684, "bond_order": 0.53, "charge": -0.63, "hydrogen_bonds_accepted": 0, "angle_from_the_leaving_atom": 99}, {"atoms": "Si2–O12", "group": "OH₂", "length_ang": 2.644, "bond_order": 0.12, "charge": -0.8, "hydrogen_bonds_accepted": 0, "angle_from_the_leaving_atom": 172}]}, {"point": "intermediate 3", "what": "an adduct", "molecules": "Si₂H₁₂N₃O₂F + HF₂⁻ + 2 H₂O", "free_energy_at_25_C_kJ_per_mol": {"ωB97M-V": -53.0, "PBE0-D3(BJ)": -43.1, "r²SCAN-D4": -57.0, "LC-ωPBE-D3(BJ)": -52.3, "ωB97M-V in C-PCM": -33.3}, "energy_without_thermal_terms_by_ωB97M-V_kJ_per_mol": -138.3, "centre": "Si2", "centre's_charge": 1.79, "centre's_neighbours": [{"atoms": "Si2–O5", "group": "O(Si), which leaves", "length_ang": 1.769, "bond_order": 0.54, "charge": -1.02, "hydrogen_bonds_accepted": 1}, {"atoms": "Si2–N1", "group": "NH₃", "length_ang": 1.966, "bond_order": 0.44, "charge": -0.76, "hydrogen_bonds_accepted": 0, "angle_from_the_leaving_atom": 89}, {"atoms": "Si2–N3", "group": "NH₂", "length_ang": 1.804, "bond_order": 0.64, "charge": -0.99, "hydrogen_bonds_accepted": 1, "angle_from_the_leaving_atom": 92}, {"atoms": "Si2–N4", "group": "NH₃", "length_ang": 1.981, "bond_order": 0.42, "charge": -0.75, "hydrogen_bonds_accepted": 0, "angle_from_the_leaving_atom": 88}, {"atoms": "Si2–F7", "group": "F", "length_ang": 1.75, "bond_order": 0.46, "charge": -0.65, "hydrogen_bonds_accepted": 0, "angle_from_the_leaving_atom": 89}, {"atoms": "Si2–O12", "group": "OH", "length_ang": 1.746, "bond_order": 0.6, "charge": -0.96, "hydrogen_bonds_accepted": 0, "angle_from_the_leaving_atom": 178}]}, {"point": "saddle 4", "what": "Between the two ends of its descents, Si2–O5 breaks and H28 moves from F9 to O5.", "unstable_mode_per_cm": "85i", "that_mode_mostly_changes": ["Si2–O5"], "free_energy_at_25_C_kJ_per_mol": {"ωB97M-V": -6.2, "PBE0-D3(BJ)": 3.0, "r²SCAN-D4": -13.4, "LC-ωPBE-D3(BJ)": -2.0, "ωB97M-V in C-PCM": 12.7}, "energy_without_thermal_terms_by_ωB97M-V_kJ_per_mol": -103.8, "centre": "Si2", "centre's_charge": 1.8, "centre's_neighbours": [{"atoms": "Si2–O5", "group": "OH(Si), which leaves", "length_ang": 2.457, "bond_order": 0.15, "charge": -0.91, "hydrogen_bonds_accepted": 0}, {"atoms": "Si2–N1", "group": "NH₃", "length_ang": 1.93, "bond_order": 0.48, "charge": -0.79, "hydrogen_bonds_accepted": 0, "angle_from_the_leaving_atom": 82}, {"atoms": "Si2–N3", "group": "NH₃", "length_ang": 1.915, "bond_order": 0.5, "charge": -0.76, "hydrogen_bonds_accepted": 0, "angle_from_the_leaving_atom": 75}, {"atoms": "Si2–N4", "group": "NH₂", "length_ang": 1.742, "bond_order": 0.8, "charge": -1.03, "hydrogen_bonds_accepted": 0, "angle_from_the_leaving_atom": 88}, {"atoms": "Si2–F7", "group": "F", "length_ang": 1.69, "bond_order": 0.52, "charge": -0.63, "hydrogen_bonds_accepted": 0, "angle_from_the_leaving_atom": 81}, {"atoms": "Si2–O12", "group": "OH", "length_ang": 1.695, "bond_order": 0.65, "charge": -0.9, "hydrogen_bonds_accepted": 1, "angle_from_the_leaving_atom": 166}], "other_changing_bonds": [{"atoms": "O5–H28", "length_ang": 1.039, "bond_order": 0.62}, {"atoms": "F9–H28", "length_ang": 1.4, "bond_order": 0.21}]}, {"point": "the products' complex", "molecules": "SiH₉N₃OF⁺ + SiH₄O + 2 F⁻ + 2 H₂O", "free_energy_at_25_C_kJ_per_mol": {"ωB97M-V": -46.0, "PBE0-D3(BJ)": -42.9, "r²SCAN-D4": -55.7, "LC-ωPBE-D3(BJ)": -45.9, "ωB97M-V in C-PCM": -24.8}, "energy_without_thermal_terms_by_ωB97M-V_kJ_per_mol": -140.5, "centre": "Si2", "centre's_charge": 1.84, "centre's_neighbours": [{"atoms": "Si2–O5", "group": "OH(Si), which leaves", "length_ang": 3.697, "bond_order": 0, "charge": -0.95, "hydrogen_bonds_accepted": 1}, {"atoms": "Si2–N1", "group": "NH₃", "length_ang": 1.942, "bond_order": 0.46, "charge": -0.79, "hydrogen_bonds_accepted": 0}, {"atoms": "Si2–N3", "group": "NH₃", "length_ang": 1.855, "bond_order": 0.53, "charge": -0.81, "hydrogen_bonds_accepted": 0}, {"atoms": "Si2–N4", "group": "NH₂", "length_ang": 1.699, "bond_order": 0.86, "charge": -1.03, "hydrogen_bonds_accepted": 0}, {"atoms": "Si2–F7", "group": "F", "length_ang": 1.704, "bond_order": 0.51, "charge": -0.65, "hydrogen_bonds_accepted": 0}, {"atoms": "Si2–O12", "group": "OH", "length_ang": 1.675, "bond_order": 0.71, "charge": -0.89, "hydrogen_bonds_accepted": 1}]}], "another_path": {"mechanism": "associative: the centre takes a new group, and the bond breaks afterwards", "points": ["the reactants' complex", "saddle 1", "intermediate 1", "saddle 2", "intermediate 2", {"point": "saddle 5", "what": "Between the two ends of its descents, Si2–F9 forms.", "unstable_mode_per_cm": "125i", "that_mode_mostly_changes": ["Si2–F9"], "free_energy_at_25_C_kJ_per_mol": {"ωB97M-V": -16.4, "PBE0-D3(BJ)": -2.7, "r²SCAN-D4": -21.9, "LC-ωPBE-D3(BJ)": -10.9, "ωB97M-V in C-PCM": 8.2}, "energy_without_thermal_terms_by_ωB97M-V_kJ_per_mol": -114.8, "centre": "Si2", "centre's_charge": 1.81, "centre's_neighbours": [{"atoms": "Si2–O5", "group": "O(Si), which leaves", "length_ang": 1.687, "bond_order": 0.62, "charge": -1.02, "hydrogen_bonds_accepted": 1}, {"atoms": "Si2–N1", "group": "NH₂", "length_ang": 1.727, "bond_order": 0.82, "charge": -1.02, "hydrogen_bonds_accepted": 0, "angle_from_the_leaving_atom": 109}, {"atoms": "Si2–N3", "group": "NH₃", "length_ang": 1.89, "bond_order": 0.53, "charge": -0.76, "hydrogen_bonds_accepted": 0, "angle_from_the_leaving_atom": 96}, {"atoms": "Si2–N4", "group": "NH₃", "length_ang": 1.937, "bond_order": 0.47, "charge": -0.77, "hydrogen_bonds_accepted": 0, "angle_from_the_leaving_atom": 93}, {"atoms": "Si2–F7", "group": "F", "length_ang": 1.694, "bond_order": 0.52, "charge": -0.64, "hydrogen_bonds_accepted": 0, "angle_from_the_leaving_atom": 98}, {"atoms": "Si2–F9", "group": "F", "length_ang": 2.59, "bond_order": 0.11, "charge": -0.72, "hydrogen_bonds_accepted": 2, "angle_from_the_leaving_atom": 162}]}, {"point": "intermediate 4", "what": "an adduct", "molecules": "Si₂H₁₁N₃OF₂ + F⁻ + 3 H₂O", "free_energy_at_25_C_kJ_per_mol": {"ωB97M-V": -83.3, "PBE0-D3(BJ)": -68.3, "r²SCAN-D4": -88.1, "LC-ωPBE-D3(BJ)": -76.5, "ωB97M-V in C-PCM": -58.9}, "energy_without_thermal_terms_by_ωB97M-V_kJ_per_mol": -183.0, "centre": "Si2", "centre's_charge": 1.83, "centre's_neighbours": [{"atoms": "Si2–O5", "group": "O(Si), which leaves", "length_ang": 1.767, "bond_order": 0.54, "charge": -1.02, "hydrogen_bonds_accepted": 1}, {"atoms": "Si2–N1", "group": "NH₂", "length_ang": 1.82, "bond_order": 0.65, "charge": -1.01, "hydrogen_bonds_accepted": 1, "angle_from_the_leaving_atom": 171}, {"atoms": "Si2–N3", "group": "NH₃", "length_ang": 1.973, "bond_order": 0.43, "charge": -0.76, "hydrogen_bonds_accepted": 0, "angle_from_the_leaving_atom": 86}, {"atoms": "Si2–N4", "group": "NH₃", "length_ang": 1.958, "bond_order": 0.44, "charge": -0.76, "hydrogen_bonds_accepted": 0, "angle_from_the_leaving_atom": 86}, {"atoms": "Si2–F7", "group": "F", "length_ang": 1.707, "bond_order": 0.5, "charge": -0.65, "hydrogen_bonds_accepted": 0, "angle_from_the_leaving_atom": 92}, {"atoms": "Si2–F9", "group": "F", "length_ang": 1.713, "bond_order": 0.5, "charge": -0.64, "hydrogen_bonds_accepted": 0, "angle_from_the_leaving_atom": 91}]}, {"point": "saddle 6", "what": "Between the two ends of its descents, Si2–O5 breaks.", "unstable_mode_per_cm": "111i", "that_mode_mostly_changes": ["Si2–O5"], "free_energy_at_25_C_kJ_per_mol": {"ωB97M-V": -4.3, "PBE0-D3(BJ)": 2.1, "r²SCAN-D4": -14.7, "LC-ωPBE-D3(BJ)": 1.8, "ωB97M-V in C-PCM": 16.7}, "energy_without_thermal_terms_by_ωB97M-V_kJ_per_mol": -95.0, "centre": "Si2", "centre's_charge": 1.9, "centre's_neighbours": [{"atoms": "Si2–O5", "group": "O(Si), which leaves", "length_ang": 2.74, "bond_order": 0.09, "charge": -1.09, "hydrogen_bonds_accepted": 2}, {"atoms": "Si2–N1", "group": "NH₂", "length_ang": 1.721, "bond_order": 0.79, "charge": -1.03, "hydrogen_bonds_accepted": 1, "angle_from_the_leaving_atom": 179}, {"atoms": "Si2–N3", "group": "NH₃", "length_ang": 1.882, "bond_order": 0.52, "charge": -0.77, "hydrogen_bonds_accepted": 0, "angle_from_the_leaving_atom": 68}, {"atoms": "Si2–N4", "group": "NH₃", "length_ang": 1.861, "bond_order": 0.55, "charge": -0.78, "hydrogen_bonds_accepted": 0, "angle_from_the_leaving_atom": 72}, {"atoms": "Si2–F7", "group": "F", "length_ang": 1.679, "bond_order": 0.53, "charge": -0.63, "hydrogen_bonds_accepted": 0, "angle_from_the_leaving_atom": 83}, {"atoms": "Si2–F9", "group": "F", "length_ang": 1.675, "bond_order": 0.53, "charge": -0.63, "hydrogen_bonds_accepted": 0, "angle_from_the_leaving_atom": 82}]}, "the products' complex"]}, "other_minima": [{"point": "intermediate 5", "what": "an adduct", "molecules": "Si₂H₁₃N₃O₂F⁺ + 2 F⁻ + 2 H₂O", "free_energy_at_25_C_kJ_per_mol": {"ωB97M-V": -90.8, "PBE0-D3(BJ)": -80.8, "r²SCAN-D4": -99.4, "LC-ωPBE-D3(BJ)": -91.6, "ωB97M-V in C-PCM": -64.8}, "energy_without_thermal_terms_by_ωB97M-V_kJ_per_mol": -203.0, "centre": "Si2", "centre's_charge": 1.81, "centre's_neighbours": [{"atoms": "Si2–O5", "group": "O(Si), which leaves", "length_ang": 1.757, "bond_order": 0.55, "charge": -1.02, "hydrogen_bonds_accepted": 1}, {"atoms": "Si2–N1", "group": "NH₃", "length_ang": 1.939, "bond_order": 0.47, "charge": -0.76, "hydrogen_bonds_accepted": 0, "angle_from_the_leaving_atom": 89}, {"atoms": "Si2–N3", "group": "NH₃", "length_ang": 1.935, "bond_order": 0.48, "charge": -0.78, "hydrogen_bonds_accepted": 0, "angle_from_the_leaving_atom": 87}, {"atoms": "Si2–N4", "group": "NH₃", "length_ang": 1.967, "bond_order": 0.44, "charge": -0.75, "hydrogen_bonds_accepted": 0, "angle_from_the_leaving_atom": 89}, {"atoms": "Si2–F7", "group": "F", "length_ang": 1.704, "bond_order": 0.5, "charge": -0.63, "hydrogen_bonds_accepted": 0, "angle_from_the_leaving_atom": 91}, {"atoms": "Si2–O12", "group": "OH", "length_ang": 1.711, "bond_order": 0.65, "charge": -0.99, "hydrogen_bonds_accepted": 0, "angle_from_the_leaving_atom": 179}]}], "net_reaction": {"about": "That bond's reaction with the neutral reagent, between separate molecules in the continuum with no explicit water, each at 1 mol/L but for water, which is pure. Against eight measured equilibria, ωB97M-V's net reactions are 28 kJ/mol (109%) too favourable for the four in which HF replaces a borate's OH, and 6 (47%) off on average for the rest. Against the NBS tables (Wagman et al., J. Phys. Chem. Ref. Data 11, Suppl. 2, 1982), ωB97M-V in SMD hydrates a lone HF 14 kJ/mol (43%) too weakly, and a water 4 kJ/mol (16%) too strongly, which by itself makes the side with HF too high.", "smiles": "F + N[Si](N)(N)O[SiH3] >> N[Si](N)(N)F + O[SiH3]", "free_energy_at_25_C_kJ_per_mol": {"ωB97M-V": -39.3, "PBE0-D3(BJ)": -36.9, "r²SCAN-D4": -40.5, "LC-ωPBE-D3(BJ)": -37.2, "CCSD(T)": -36.2, "ωB97M-V in C-PCM": -35.8}, "energy_without_thermal_terms_by_ωB97M-V_kJ_per_mol": -28.2}, "other_saddles_or_held_points": {"about": "These are the structures' own B3LYP-D4 energies, with no thermal terms, above the reactants' complex. None is on the paths above.", "list": [{"between": ["intermediate 5", "intermediate 3"], "is_a_saddle": true, "energy_kJ_per_mol": -23.2, "changing_bonds_ang": ["N–H 1.26", "O–H 1.25"]}, {"between": ["the products' complex", "a side reaction's product"], "is_a_saddle": true, "energy_kJ_per_mol": -7.2, "changing_bonds_ang": ["Si–O 2.55", "N–Si 3.27"]}, {"between": ["the products' complex", "an adduct"], "is_a_saddle": true, "energy_kJ_per_mol": -5.0, "changing_bonds_ang": ["Si–O 2.37"]}, {"between": ["the products' complex", "intermediate 5"], "is_a_saddle": true, "energy_kJ_per_mol": -1.6, "changing_bonds_ang": ["Si–O 2.86"]}, {"between": ["intermediate 3", "an adduct"], "is_a_saddle": true, "energy_kJ_per_mol": 12.3, "changing_bonds_ang": ["Si–O 1.95", "O–H 1.14", "F–H 1.47", "O–H 1.02", "O–H 1.29"]}]}, "starts_in_the_search": 9457, "series": ["Si–OSiH₃, with OH or NH₂ on the centre, in which what changes is the number of NH₂ groups on the centre", "Si(NH₂)₃ bound to SiH₃ through a bridge, in which what changes is the bridge", "Si(NH₂)₃–OSiH₃ with each etchant"], "structures_ang": {"the separate cluster": ["N 0.515 0.556 1.552", "Si 0.456 -0.465 0.170", "N 1.905 -0.155 -0.669", "N 0.337 -2.172 0.287", "O -0.969 -0.055 -0.574", "Si -1.861 1.277 -0.934", "H 1.341 0.540 2.148", "H -0.322 0.682 2.118", "H 2.292 0.783 -0.733", "H 2.198 -0.735 -1.451", "H 1.093 -2.695 0.724", "H -0.562 -2.594 0.513", "H -2.486 1.834 0.292", "H -1.013 2.325 -1.558", "H -2.925 0.875 -1.884"], "the reactants' complex": ["N -1.347 1.519 0.248", "Si 0.062 1.207 1.105", "N 1.076 0.313 -0.123", "N 0.777 2.625 1.669", "O 0.002 0.147 2.335", "Si 0.589 -0.880 3.475", "F -0.168 -1.933 -0.828", "F -0.107 0.610 -3.845", "F 1.238 1.832 -2.454", "O -1.714 -2.501 1.219", "O -1.969 -0.378 -2.067", "O 0.977 -1.882 -3.256", "H -2.061 2.153 0.599", "H -1.684 0.915 -0.508", "H 0.620 -0.602 -0.409", "H 2.009 0.079 0.235", "H 0.835 3.466 1.101", "H 1.436 2.633 2.443", "H 1.458 -0.130 4.414", "H -0.552 -1.464 4.215", "H 1.378 -1.953 2.826", "H 0.589 1.261 -3.139", "H 1.213 0.875 -0.990", "H -1.118 -2.287 0.454", "H -1.988 -1.637 1.558", "H -1.369 -1.010 -1.606", "H -1.391 0.023 -2.750", "H 0.627 -1.020 -3.562", "H 0.584 -1.980 -2.357"], "saddle 1": ["N -1.122 -0.017 1.292", "Si -0.767 0.919 -0.094", "N 0.473 -0.026 -1.063", "N -2.001 1.532 -1.068", "O 0.112 2.206 0.388", "Si 1.248 2.879 1.369", "F -1.950 -1.314 -0.996", "F 2.901 0.244 0.066", "F 3.247 -1.174 1.823", "O -0.515 -3.364 -0.185", "O -1.818 -1.077 -3.564", "O 0.690 -2.089 2.052", "H -1.845 -0.723 1.149", "H -1.314 0.514 2.143", "H 0.167 -1.000 -1.173", "H 1.426 -0.005 -0.619", "H -1.894 2.433 -1.530", "H -2.616 0.899 -1.572", "H 0.648 4.074 2.010", "H 1.665 1.921 2.418", "H 2.415 3.297 0.560", "H 3.094 -0.476 0.972", "H 0.578 0.354 -2.011", "H -0.027 -2.991 0.581", "H -1.100 -2.620 -0.485", "H -1.878 -1.168 -2.569", "H -1.590 -0.147 -3.709", "H 0.152 -1.290 1.828", "H 1.624 -1.793 1.987"], "intermediate 1": ["N -1.844 0.680 -1.445", "Si -1.119 -0.372 -0.262", "N -0.003 1.144 0.344", "N 0.337 -1.285 -0.547", "O -1.742 -0.424 1.294", "Si -2.730 -1.470 2.081", "F -2.088 -1.702 -0.776", "F 3.609 0.663 0.366", "F 2.222 0.505 2.176", "O 1.265 -2.065 2.048", "O 0.233 0.901 -3.434", "O 2.230 1.788 -1.625", "H -1.909 1.680 -1.265", "H -2.704 0.357 -1.885", "H 0.630 0.879 1.113", "H 0.600 1.530 -0.397", "H 0.251 -2.099 -1.152", "H 1.203 -0.794 -0.761", "H -2.213 -2.861 2.038", "H -4.106 -1.453 1.523", "H -2.794 -1.034 3.499", "H 2.791 1.378 -0.922", "H -0.579 1.913 0.697", "H 0.884 -1.918 1.146", "H 1.652 -1.186 2.244", "H -0.523 0.790 -2.806", "H 0.973 1.173 -2.854", "H 2.936 0.583 1.266", "H 2.540 2.702 -1.704"], "saddle 2": ["N -1.273 0.164 0.258", "Si 0.104 -0.884 0.713", "N 1.274 0.456 -0.128", "N 0.967 -0.707 2.176", "O 0.579 -1.983 -0.472", "Si 0.454 -3.630 -0.510", "F -0.959 -2.027 1.440", "F -0.345 1.341 -2.244", "F 1.112 2.848 1.609", "O 0.416 -0.963 -3.196", "O -1.391 3.509 -1.219", "O -1.189 2.382 1.446", "H 2.203 0.079 -0.330", "H -2.182 -0.284 0.383", "H 1.402 1.290 0.465", "H 0.869 0.799 -1.020", "H 0.738 -1.250 3.002", "H 1.774 -0.107 2.311", "H 1.269 -4.086 -1.662", "H 0.988 -4.238 0.733", "H -0.946 -4.071 -0.715", "H -1.212 0.506 -0.713", "H -1.266 1.320 0.950", "H 0.560 -1.394 -2.333", "H 0.101 -0.058 -2.929", "H -0.990 2.697 -1.632", "H -1.449 3.283 -0.272", "H 0.017 2.648 1.576", "H -1.626 2.360 2.311"], "intermediate 2": ["N -1.239 0.471 0.082", "Si -0.169 -0.746 0.960", "N 1.343 0.216 0.188", "N 0.385 -0.374 2.540", "O 0.252 -2.055 0.038", "Si -0.423 -3.512 -0.332", "F -1.578 -1.499 1.564", "F -1.099 0.276 -2.552", "F 0.200 2.800 0.284", "O 1.351 -0.497 -2.685", "O -0.222 2.818 -2.350", "O -0.253 2.543 2.866", "H 2.235 -0.054 0.612", "H -2.211 0.439 0.401", "H 1.237 1.242 0.288", "H 1.433 0.015 -0.825", "H -0.053 -0.834 3.335", "H 1.360 -0.159 2.733", "H -1.756 -3.335 -0.956", "H 0.482 -4.178 -1.298", "H -0.555 -4.364 0.875", "H -1.243 0.319 -0.973", "H -0.882 1.446 0.205", "H 1.814 0.143 -3.245", "H 0.391 -0.211 -2.703", "H -0.562 1.900 -2.481", "H -0.043 2.868 -1.379", "H -0.081 2.749 1.911", "H -0.115 1.573 2.898"], "saddle 3": ["N -1.246 0.138 -0.410", "Si 0.025 -0.532 0.893", "N 1.247 0.709 0.141", "N -1.280 -1.127 1.868", "O 0.525 -1.829 -0.060", "Si 0.099 -3.418 0.073", "F 1.120 -0.682 2.163", "F 0.290 1.032 -2.491", "F 0.868 3.348 0.830", "O 1.493 -1.290 -2.733", "O -0.129 3.524 -1.619", "O -0.584 1.726 2.128", "H 2.204 0.392 0.319", "H -1.951 -0.573 -0.630", "H 1.181 1.690 0.493", "H 1.131 0.789 -0.886", "H -2.246 -0.872 1.682", "H -1.128 -1.210 2.870", "H -1.334 -3.626 -0.251", "H 0.924 -4.156 -0.914", "H 0.378 -3.949 1.429", "H -0.799 0.422 -1.310", "H -1.755 0.957 -0.064", "H 1.281 -1.583 -1.826", "H 1.061 -0.398 -2.765", "H 0.026 2.618 -1.981", "H 0.242 3.489 -0.701", "H -1.530 1.922 2.072", "H -0.114 2.491 1.681"], "intermediate 3": ["N -1.800 0.682 -0.495", "Si -0.429 0.301 0.862", "N 0.939 0.974 -0.101", "N 0.782 -0.251 2.330", "O -0.214 -1.303 0.146", "Si -0.916 -2.729 0.535", "F -1.729 -0.351 1.836", "F -0.896 0.823 -3.205", "F 0.389 2.739 -3.386", "O 0.462 -1.398 -2.570", "O 3.458 0.800 0.930", "O -0.663 1.853 1.626", "H 2.522 0.869 0.544", "H -1.439 0.702 -1.465", "H 0.833 1.973 -0.278", "H 1.063 0.528 -1.009", "H 0.282 -0.726 3.085", "H 1.517 -0.887 2.009", "H -2.380 -2.743 0.271", "H -0.296 -3.775 -0.320", "H -0.688 -3.108 1.954", "H -2.230 1.594 -0.323", "H -2.559 -0.004 -0.472", "H -0.017 -0.594 -2.880", "H 0.279 -1.405 -1.605", "H 1.248 0.560 2.743", "H 4.034 1.173 0.247", "H -0.190 1.871 -3.301", "H -1.361 1.831 2.293"], "saddle 4": ["N -1.395 0.038 0.194", "Si 0.099 1.190 -0.216", "N 1.101 0.170 1.057", "N -0.699 1.721 -1.671", "O 0.848 -0.792 -1.460", "Si 1.902 -0.669 -2.720", "F 1.598 1.753 -0.755", "F -0.768 -0.994 2.710", "F -0.990 -2.361 -1.212", "O -1.062 1.508 3.525", "O -0.516 -3.242 1.287", "O -0.255 2.363 0.955", "H 0.522 -0.289 1.792", "H -1.389 -0.293 1.177", "H 1.625 -0.565 0.576", "H 1.783 0.772 1.527", "H -1.492 1.204 -2.043", "H -0.112 2.034 -2.439", "H 3.267 -0.417 -2.198", "H 1.532 0.435 -3.640", "H 1.902 -1.943 -3.487", "H -1.428 -0.819 -0.391", "H -2.275 0.541 0.047", "H -0.804 1.918 2.672", "H -0.985 0.542 3.328", "H -0.615 -2.429 1.840", "H -0.695 -2.943 0.364", "H 0.104 -1.517 -1.436", "H -0.803 3.085 0.616"], "the products' complex": ["N -1.455 0.304 0.280", "Si 0.063 1.506 0.128", "N 1.112 0.102 0.737", "N -0.234 1.692 -1.535", "O 1.233 -1.538 -1.614", "Si 1.847 -0.799 -2.951", "F 1.452 2.492 0.061", "F -0.345 -1.197 2.566", "F -1.186 -1.909 -1.347", "O -1.226 0.949 3.796", "O -1.080 -3.206 0.999", "O -0.607 2.387 1.385", "H 1.282 -0.566 -0.045", "H -1.502 -0.124 1.214", "H 2.029 0.418 1.066", "H 0.648 -0.446 1.511", "H 0.362 2.261 -2.127", "H -0.984 1.239 -2.048", "H 0.769 -0.381 -3.882", "H 2.753 -1.733 -3.671", "H 2.644 0.386 -2.547", "H -1.423 -0.492 -0.397", "H -2.338 0.801 0.130", "H -1.090 1.566 3.050", "H -0.905 0.088 3.418", "H -0.809 -2.477 1.611", "H -1.139 -2.769 0.116", "H 0.219 -1.718 -1.550", "H -0.088 3.162 1.645"], "saddle 5": ["N 0.344 -1.882 1.265", "Si 0.512 -0.214 0.852", "N 1.231 1.252 -0.099", "N -0.803 -0.438 -0.553", "O -0.534 0.703 1.806", "Si -1.353 0.310 3.179", "F 1.902 -0.082 1.811", "F -0.642 1.915 -2.000", "F 1.936 -1.025 -1.154", "O 1.103 0.326 -3.346", "O -1.809 2.840 0.218", "O 0.451 -2.952 -1.954", "H 1.097 -2.336 1.775", "H -0.122 -2.546 0.654", "H 0.599 1.664 -0.817", "H 1.509 1.994 0.549", "H -1.717 -0.649 -0.142", "H -0.926 0.400 -1.156", "H -1.960 1.560 3.696", "H -0.445 -0.255 4.208", "H -2.433 -0.670 2.898", "H 1.105 -2.250 -1.663", "H 2.069 0.923 -0.590", "H -0.569 -1.223 -1.174", "H 1.444 -0.189 -2.575", "H -1.435 2.572 -0.657", "H 0.444 0.940 -2.948", "H -1.421 2.193 0.837", "H 0.422 -2.882 -2.919"], "intermediate 4": ["N -2.203 0.410 -0.955", "Si -0.679 1.224 -0.381", "N -0.845 0.157 1.270", "N 0.333 -0.176 -1.303", "O 0.884 1.745 0.255", "Si 1.333 3.174 0.904", "F -0.496 2.179 -1.783", "F 0.463 -2.241 0.605", "F -1.486 2.486 0.449", "O 1.659 -4.127 -0.744", "O 2.465 -0.475 1.233", "O -2.090 -2.363 -0.535", "H 1.187 -3.417 -0.231", "H -3.033 0.752 -0.468", "H -0.401 0.632 2.058", "H -0.409 -0.779 1.196", "H 0.464 -1.030 -0.733", "H 1.262 0.161 -1.561", "H 2.813 3.159 1.047", "H 0.963 4.336 0.053", "H 0.753 3.391 2.257", "H -2.381 0.579 -1.947", "H -1.824 0.008 1.524", "H -0.133 -0.464 -2.166", "H 0.955 -4.609 -1.201", "H 1.823 -1.201 1.066", "H 2.000 0.324 0.909", "H -2.167 -1.375 -0.705", "H -1.211 -2.460 -0.114"], "saddle 6": ["N -2.328 -0.718 -1.316", "Si -1.089 0.218 -0.572", "N -1.810 1.742 0.263", "N 0.547 -0.627 -0.838", "O 0.846 1.723 0.651", "Si 1.715 2.821 -0.137", "F -0.727 1.209 -1.877", "F 0.633 -3.191 -0.064", "F -1.139 -0.508 0.938", "O 1.715 0.242 2.608", "O 2.027 -2.497 2.058", "O -1.259 -3.394 -1.882", "H 1.053 0.330 3.309", "H -3.046 -1.115 -0.712", "H -0.973 2.168 0.709", "H -2.501 1.531 0.989", "H 0.574 -1.630 -0.511", "H 1.231 -0.087 -0.291", "H 0.882 3.951 -0.662", "H 2.773 3.454 0.714", "H 2.433 2.260 -1.327", "H -2.752 -0.354 -2.168", "H -2.216 2.421 -0.387", "H 0.850 -0.599 -1.816", "H 1.380 0.833 1.856", "H 1.492 -2.752 1.262", "H 1.872 -1.535 2.189", "H -1.645 -2.494 -1.785", "H -0.539 -3.401 -1.199"], "intermediate 5": ["N -1.571 0.101 -0.686", "Si -0.401 -0.142 0.841", "N 1.056 0.784 -0.033", "N 0.802 -0.451 2.365", "O 0.210 -1.610 0.094", "Si -0.189 -3.180 0.345", "F -1.619 -1.031 1.635", "F 0.069 1.213 -2.616", "F 0.592 3.318 0.911", "O 0.863 -1.318 -2.714", "O -0.317 3.649 -1.547", "O -0.971 1.304 1.555", "H 1.942 0.277 0.036", "H -1.959 -0.786 -1.020", "H 1.180 1.740 0.355", "H 0.870 0.923 -1.044", "H 0.300 -0.929 3.120", "H 1.618 -1.031 2.144", "H -1.587 -3.480 -0.062", "H 0.720 -4.006 -0.489", "H -0.013 -3.580 1.766", "H -1.095 0.544 -1.499", "H -2.362 0.698 -0.435", "H 0.713 -1.493 -1.764", "H 0.584 -0.373 -2.807", "H -0.176 2.769 -1.969", "H 0.026 3.545 -0.620", "H -0.437 2.118 1.374", "H 1.152 0.425 2.764"]}, "run_times": ["search by a learned potential (OrbMol-v2) plus a model of solvation (29 atoms): 783 s on 32 vCPUs (AMD EPYC).", "convergence of saddles, with the descents to their ends, by B3LYP-D4 in C-PCM water, in PySCF, 10 runs (29 atoms): 408 to 956 s each on 8 vCPUs (AMD EPYC, Intel Xeon).", "relaxation of the lowest candidates by B3LYP-D4 in C-PCM water, in PySCF, 7 runs (29 atoms): 295 to 946 s each on 8 vCPUs (AMD EPYC, Intel Xeon).", "vibrations by B3LYP-D4 in C-PCM water, in PySCF, 13 runs (29 atoms): 483 to 880 s each on 32 vCPUs (AMD EPYC, Intel Xeon).", "def2-TZVPD single points in PySCF, in four functionals in SMD water, and in ωB97M-V also in C-PCM and a vacuum, 21 runs (2 to 29 atoms): 11 to 1,538 s each on 4 vCPUs (AMD EPYC, Intel Xeon).", "search by a learned potential (OrbMol-v2) plus a model of solvation, 3 runs (11 to 15 atoms): 122 to 416 s each on 16 vCPUs (AMD EPYC).", "relaxation of the lowest candidates by B3LYP-D4 in C-PCM water, in PySCF, 5 runs (2 to 15 atoms): 12 to 290 s each on 4 vCPUs (AMD EPYC, Intel Xeon).", "vibrations by B3LYP-D4 in C-PCM water, in PySCF (15 atoms): 116 s on 16 vCPUs (AMD EPYC).", "vibrations by B3LYP-D4 in C-PCM water, in PySCF, 4 runs (2 to 14 atoms): 7 to 177 s each on 4 vCPUs (AMD EPYC).", "search by a learned potential (OrbMol-v2) plus a model of solvation, 2 runs (2 to 6 atoms): 11 to 18 s each on 4 vCPUs (AMD EPYC)."]}